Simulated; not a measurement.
{"formula": "C15H14INO", "space_group": "P2_1", "property": "Bader charges", "method": {"name": "r²SCAN+rVV10, with Bader's analysis of the density", "program": "our DFT code", "known_error": "In our tests on over 100 crystals, our DFT code's and VASP's mean charges of an element differed by 0.01 e in the median, and by about 0.3 e at most, in perchlorates, where our DFT code's match a calculation with all the electrons."}, "notes": ["Sites are numbered by element in the order of the structure's list, and are given only where an element's atoms differ by 0.05 e or more.", "A Bader charge is not an oxidation state: in a salt it's usually smaller, and in an alloy it also counts how the atoms share the space.", "Our own script averages the atoms' charges, and gives any maximum of the density on a bond between two like atoms of a non-metal or metalloid to those atoms.", "The values leave out spin–orbit coupling.", "The remaining notes are on the crystal's structure and ground state.", "In a crystal of molecules, the gap in r²SCAN+rVV10 was typically 35 to 45% narrower than by G₀W₀ in our tests."], "values": {"mean_charges_e": {"C": 0.12, "H": 0.05, "O": -1.16, "N": -1.34, "I": 0.1}, "charges_of_unlike_sites_e": {"C1": -0.02, "C2": 0.52, "C3": -0.02, "C4": -0.02, "C5": -0.01, "C6": 0.02, "C7": 0.36, "C8": -0.02, "C9": -0.01, "C10": 0.47, "C11": 0.4, "C12": 0.38, "C13": -0.27, "C14": 0.0, "C15": -0.03}, "mean_basin_volumes_Å3": {"C": 10.0, "H": 6.5, "O": 14.7, "N": 10.9, "I": 44.6}}, "structure": {"cell": {"a": 6.088, "b": 11.361, "c": 9.257, "beta": 101.96}, "sites": [["C", "2a", 0.0111, 0, 0.0385], ["C", "2a", 0.0319, 0.6773, 0.6214], ["C", "2a", 0.0628, 0.1104, 0.5014], ["C", "2a", 0.0852, 0.2726, 0.3331], ["C", "2a", 0.18, 0.627, 0.1697], ["C", "2a", 0.1896, 0.5302, 0.0788], ["C", "2a", 0.2371, 0.8397, 0.3871], ["C", "2a", 0.278, 0.1412, 0.579], ["C", "2a", 0.2959, 0.3049, 0.4101], ["C", "2a", 0.3614, 0.5599, 0.6725], ["C", "2a", 0.367, 0.6563, 0.278], ["C", "2a", 0.3923, 0.238, 0.5328], ["C", "2a", 0.3911, 0.465, 0.0998], ["C", "2a", 0.4207, 0.9935, 0.7936], ["C", "2a", 0.4314, 0.0898, 0.7019], ["H", "2a", 0.0256, 0.5366, 0.4628], ["H", "2a", 0.007, 0.3192, 0.2335], ["H", "2a", 0.0275, 0.5089, 0.8518], ["H", "2a", 0.0657, 0.9091, 0.0287], ["H", "2a", 0.0272, 0.6788, 0.1537], ["H", "2a", 0.0661, 0.8094, 0.3442], ["H", "2a", 0.151, 0.0585, 0.0324], ["H", "2a", 0.2494, 0.866, 0.5017], ["H", "2a", 0.2729, 0.478, 0.686], ["H", "2a", 0.2697, 0.9406, 0.7799], ["H", "2a", 0.2713, 0.916, 0.3233], ["H", "2a", 0.3915, 0.5641, 0.5602], ["H", "2a", 0.3838, 0.3778, 0.3722], ["H", "2a", 0.521, 0.5622, 0.7515], ["O", "2a", 0.2404, 0.6595, 0.7057], ["N", "2a", 0.3936, 0.7455, 0.3803], ["I", "2a", 0.4143, 0.3142, 0.971]], "relaxed_in": "r²SCAN+rVV10", "starting_structure": "a measured one from the Crystallography Open Database"}, "ground_state": {"method": "r²SCAN+rVV10", "program": "our DFT code", "energy_above_hull_meV_per_atom": 204, "magnetic_order": "none"}, "notes_on_the_results": {"notes": ["The remaining notes are on the crystal's structure and ground state.", "Its volume ends 7% smaller than in the measured structure from which it began. The calculation leaves out thermal and zero-point expansion."]}, "run_times": {"this_property": ["Our DFT code, r²SCAN+rVV10 single point with Bader charges (64 atoms, 72 k-points): 37 s on 16 vCPUs (AMD EPYC)."]}}